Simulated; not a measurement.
{"formula": "La2CdRhO6", "space_group": "P2_1/c", "property": "refractive index and optical absorption", "method": {"name": "r²SCAN by independent particles, moved to HSE06's gap, without excitons, local fields, phonons or spin–orbit coupling", "program": "dft", "known_error": "We have no test on magnets, and in our tests on 54 other crystals with direct gaps over 1.2 eV, it missed the refractive index measured below the gap by 3% on average."}, "notes": ["The onsets share the error of HSE06's gap. In our one test on a magnet of a 4d or 5d metal HSE06's gap was about 2 eV wider than the measured one, and in 44 magnetic insulators of 3d metals it missed by 0.7 eV on average.", "The remaining notes are on the crystal's structure and ground state.", "r²SCAN can choose the wrong magnetic order, or give one to a crystal that really has none."], "caution": "Some of these results are doubtful; see the notes after them.", "values": {"refractive_index_at_long_wavelengths": 2.53, "electronic_permittivity": 6.45, "refractive_index_at_589_nm": 1.27, "refractive_index_at_589_nm_by_polarisation": {"along b": 0.43, "at 11° from c": 1.43, "at 46° from a": 1.97}, "birefringence_at_long_wavelengths": 0.363, "birefringence_at_589_nm": 1.535, "abbe_number": null, "onset_of_direct_absorption_at_1_per_μm_eV": 1.58, "onset_above_band_gap_eV": 0.1, "onset_of_direct_absorption_at_10_per_μm_eV": 1.64, "direct_absorption_at_589_nm_per_μm": 4.1, "efficiency_of_an_ideal_solar_cell_0.5_μm_thick_by_direct_absorption_percent": 20.0}, "structure": {"cell": {"a": 5.624, "b": 5.914, "c": 9.884, "beta": 124.53}, "sites": [["La", "4e", 0.2628, 0.0615, 0.7484], ["Cd", "2a", 0, 0, 0], ["Rh", "2d", 0.5, 0, 0.5], ["O", "4e", 0.154, 0.0432, 0.2626], ["O", "4e", 0.2601, 0.6794, 0.0506], ["O", "4e", 0.3879, 0.2173, 0.0614]], "relaxed_in": "r²SCAN", "starting_structure": "a calculated one from the Alexandria database"}, "ground_state": {"method": "r²SCAN", "program": "dft", "energy_above_hull_meV_per_atom": 9, "magnetic_order": "ferromagnetic"}, "notes_on_the_results": {"notes": ["Every transition is moved up by 1.32 eV, which makes the least direct gap 1.55 eV, as in HSE06. The band gap in HSE06 is 1.47 eV, and without phonons nothing is absorbed between the two.", "The transition across r²SCAN's least direct gap, at Γ, is forbidden or nearly so: its Kane energy 2|p|²/m is under 0.01 eV. No transition at that point up to 3.0 eV higher has a mean Kane energy of 1 eV. But absorption is strong just above that gap, so the transition across the least direct gap doesn't describe the edge.", "The polarisations' onsets lie close together: their spread, from where one reaches 1 per μm to where all do, is 0.02 eV.", "Up to 9 eV, the mean ε₂, smoothed by 0.1 eV, has 5 peaks, of which the lowest in energy and the most prominent are 9.5 at 1.8 eV, 2.1 at 3.3 eV, 5.7 at 5.6 eV and 5.2 at 7.2 eV.", "Light of 589 nm lies above the direct gap, so the index there is the real part of a complex one, which we haven't tested and which can change fast with the wavelength. The mean index rises by 0.8261 from 656 to 486 nm, for an Abbe number of 0.4, which doesn't count, since the crystal absorbs at or near those wavelengths.", "The mean indices, the absorption, its onsets and the efficiency are from n and k averaged over the three principal polarisations, whose permittivities are the eigenvalues of the complex tensor. The electronic permittivity is the mean of those eigenvalues in the static limit, and so needn't be the mean index squared. At 589 nm the three polarisations have indices of 0.43, 1.43 and 1.97, and coefficients 4πk/λ of 9.6, 2.5 and 0.34 per μm. Where the polarisations differ much, a real film or powder can be far from their mean, depending on its grains' size and orientation. Strong transitions at lower photon energies push at least one polarisation's ε₁ near or below zero there. Local fields and those transitions' lifetimes would move and weaken that resonance, so the values at this wavelength are only rough.", "Sunlight (AM1.5G) offers 30.0 mA/cm² above the band gap of 1.47 eV, of which a film 500 nm thick on a mirror, with no reflection at its front, absorbs 18.7 by direct transitions. With only the radiative loss of a perfect absorber with that gap, a film's efficiency would be 20.0%. That is as uncertain as the absorption near the edge.", "The shift exceeds the gap that it corrects, so the strength of the absorption near the edge is uncertain. Where that absorption is strong, the index is uncertain too, even at long wavelengths. In a magnet one shift for all transitions is crude, and those within an ion's own shell, which colour many such crystals, are missing. r²SCAN misplaces the f levels of La, so the transitions from or to them are unreliable.", "HSE06 can hold up moments and open a false gap in a compound of a 4d or 5d metal that is really a metal, as many ruthenates and molybdates are.", "The remaining notes are on the crystal's structure and ground state.", "Without a U, the gap in r²SCAN of a compound with moments on an open d shell can be several times too narrow.", "The ground state leaves out spin–orbit coupling, which is strong on Rh, and can change or remove the moments, and with them the order and any gap."]}, "run_times": {"this_property": ["HSE06 single point with band energies (20 atoms, 36 k-points, bands at 6 k-points, spin-polarised): 3.5 min on 16 vCPUs (Intel Xeon).", "r²SCAN single point with independent-particle optics (20 atoms, 160 k-points, 80-point k-mesh for the optics, 213 bands, k·p interpolation between the k-points, spin-polarised): 90 s on 16 vCPUs (Intel Xeon).", "r²SCAN single point with independent-particle optics (20 atoms, 160 k-points, 1 k-point for the optics, 82 empty bands, spin-polarised): 1.7 min on 16 vCPUs (Intel Xeon).", "Together these used 1.8 vCPU-hours."]}}